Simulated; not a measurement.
{"formula": "CsPb(CO3)F", "space_group": "P-6m2", "property": "lattice thermal conductivity", "of": {"temperature_K": 300}, "method": {"name": "harmonic phonons by finite displacements in r²SCAN", "program": "Our DFT code for the forces and phonopy 4.13 for the interpolation, with our own scripts for the force constants and sums", "known_error": "In our tests of r²SCAN, 11 of 136 crystals with a measured structure had an imaginary mode, and in 7 crystals whose lowest mode was at 20i to 73i cm⁻¹, VASP's lay within 9 cm⁻¹ of it."}, "notes": ["The vibrations are calculated without spin–orbit coupling, which can shift them with such heavy atoms.", "The remaining notes are on the crystal's structure and ground state.", "The gap in r²SCAN is typically 20 to 30% too narrow, by our tests.", "With spin–orbit coupling a gap in r²SCAN is usually too narrow, so it needn't be nearer the real one than the gap without."], "caution": "Some of these results are doubtful; see the notes after them.", "values": {"conductivity_W_per_m_K": null}, "structure": {"cell": {"a": 5.414, "c": 4.985}, "sites": [["Cs", "1a", 0, 0, 0], ["Pb", "1d", "1/3", "2/3", 0.5], ["C", "1f", "2/3", "1/3", 0.5], ["O", "3k", 0.8041, 0.1959, 0.5], ["F", "1c", "1/3", "2/3", 0]], "relaxed_in": "r²SCAN", "starting_structure": "a measured one from the Crystallography Open Database"}, "ground_state": {"method": "r²SCAN", "program": "our DFT code", "energy_above_hull_meV_per_atom": 0, "magnetic_order": "none"}, "notes_on_the_results": {"notes": ["No conductivity was calculated, since the Boltzmann equation needs every phonon to be real.", "There are imaginary modes at 3 of the 6 wavevectors that were calculated. The lowest calculated mode is 98i cm⁻¹ at Γ. It has 92% of its kinetic energy on F, and moves the atoms mostly along c. F moves furthest. So the crystal would distort at 0 K, unless zero-point motion prevents it. Heat can make such a structure stable, which harmonic phonons can't show."]}, "run_times": {"this_property": ["Our DFT code, r²SCAN single point, 11 runs (7 atoms, 288 k-points): 12 to 25 s each on 4 vCPUs (AMD EPYC), summing to 4.2 min.", "Our DFT code, r²SCAN single point, 28 runs: from 11 s (14 atoms, 144 k-points) to 24 s (28 atoms, 72 k-points) on 16 vCPUs (AMD EPYC), summing to 7.9 min.", "Our DFT code, r²SCAN DFPT permittivity and Born charges with their ground state (7 atoms, 5×5×5 k-mesh, further k-points of its own for the field's response): 32 s on 4 vCPUs (AMD EPYC).", "phonopy, phonon spectrum and thermal properties from given force constants (7 atoms): 2 s on 4 vCPUs (Intel Xeon).", "phonopy, phonon density of states from given force constants (7 atoms): 1 s on 4 vCPUs (Intel Xeon).", "Together these used 2.4 vCPU-hours."]}}